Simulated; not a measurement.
{"formula": "Cs3CeSc2S6", "space_group": "C2/m", "property": "refractive index and optical absorption", "method": {"name": "r²SCAN+rVV10 by independent particles, moved to HSE06's gap, without excitons, local fields, phonons or spin–orbit coupling", "program": "dft", "known_error": "We have no test on magnets, and in our tests on 54 other crystals with direct gaps over 1.2 eV, it missed the refractive index measured below the gap by 3% on average."}, "notes": ["Spin–orbit coupling, which is left out, splits a partly filled f shell, and may change the gap and this spectrum markedly.", "The onsets share the error of HSE06's gap. We have no test on such magnets, and in our tests on 44 magnetic insulators of 3d metals HSE06 missed the measured gap by 0.7 eV on average.", "Coordinates of k are in the reciprocal axes of the conventional cell.", "The remaining notes are on the crystal's structure and ground state.", "r²SCAN leaves the 4f electron of trivalent Ce at the Fermi level, which can make an insulator a metal. A partly filled 4f shell has several states in r²SCAN, and a calculation can end in one that is up to 0.1 eV per atom above the lowest.", "Beside the open 4f shell of trivalent Ce, Eu or Yb, the gap in r²SCAN+rVV10 usually opens at the 4f levels, and was 4 to 8 times too narrow in our tests on five oxides.", "r²SCAN+rVV10 can choose the wrong magnetic order, or give one to a crystal that really has none."], "caution": "Some of these results are doubtful; see the notes after them.", "structure": {"cell": {"a": 6.912, "b": 11.968, "c": 8.296, "beta": 106.15}, "sites": [["Cs", "2a", 0, 0, 0], ["Cs", "4g", 0, 0.337, 0], ["Ce", "2d", 0, 0.5, 0.5], ["Sc", "4h", 0, 0.1668, 0.5], ["S", "4i", 0.2034, 0, 0.6771], ["S", "8j", 0.2376, 0.3221, 0.6788]], "relaxed_in": "r²SCAN+rVV10", "starting_structure": "a calculated one from the Alexandria database"}, "values": {"refractive_index_at_long_wavelengths": 2.09, "electronic_permittivity": 4.37, "refractive_index_at_589_nm": 2.16, "refractive_index_at_589_nm_by_polarisation": {"perpendicular to the ab plane": 2.1, "along a": 2.18, "along b": 2.19}, "birefringence_at_long_wavelengths": 0.065, "birefringence_at_589_nm": 0.081, "abbe_number": null, "onset_of_direct_absorption_at_1_per_μm_eV": 2.59, "onset_above_band_gap_eV": 0.08, "onset_of_direct_absorption_at_10_per_μm_eV": 5.05, "direct_absorption_at_589_nm_per_μm": 0, "efficiency_of_an_ideal_solar_cell_0.5_μm_thick_by_direct_absorption_percent": 7.9}, "ground_state": {"method": "r²SCAN+rVV10", "program": "dft", "energy_above_hull_meV_per_atom": 22, "magnetic_order": "ferromagnetic", "kind_of_order_is_decided_in_this_method": false}, "notes_on_the_results": {"notes": ["Every transition is moved up by 2.22 eV, which makes the least direct gap 2.51 eV, as in HSE06. That is also its band gap.", "The transition across r²SCAN+rVV10's least direct gap, at the zone-boundary point k = (0, 1, 0), is forbidden or nearly so: its Kane energy 2|p|²/m is under 0.01 eV. The first transition at that point whose mean Kane energy is 1 eV or more lies 2.48 eV higher.", "Some polarisation reaches 1 per μm at 2.55 eV, and each has done so by 4.48 eV. But they don't all reach it at once until 4.94 eV.", "Up to 10 eV, the mean ε₂, smoothed by 0.1 eV, has peaks of 0.20 at 3.0 eV, 6.6 at 5.6 eV, 6.6 at 7.5 eV and 7.1 at 9.3 eV.", "The mean index rises by 0.0818 from 656 to 486 nm, for an Abbe number of 14.2, which doesn't count, since the crystal absorbs at or near those wavelengths.", "Sunlight (AM1.5G) offers 6.1 mA/cm² above the band gap of 2.51 eV, of which a film 500 nm thick on a mirror, with no reflection at its front, absorbs 3.9. With only the radiative loss of a perfect absorber with that gap, a film's efficiency would be 7.9%. That is as uncertain as the absorption near the edge.", "The shift exceeds the gap that it corrects, so the strength of the absorption near the edge is uncertain. Where that absorption is strong, the index is uncertain too, even at long wavelengths. In a magnet one shift for all transitions is crude, and those within an ion's own shell, which colour many such crystals, are missing. r²SCAN+rVV10 misplaces the f levels of Ce, so the transitions from or to them are unreliable.", "The remaining notes are on the crystal's structure and ground state.", "The magnetic order is undecided, since the lowest states are too close to rank with confidence."]}, "run_times": {"this_property": ["HSE06 single point with band energies (12 atoms, 3×3×3 k-mesh, bands at 6 k-points, spin-polarised): 4.0 min on 16 vCPUs (Intel Xeon).", "r²SCAN+rVV10 single point with independent-particle optics, 2 runs (12 atoms, 144 k-points, spin-polarised): 64 s (1 k-point for the optics, 38 empty bands) and 5.0 min (82 empty bands, k·p interpolation between the k-points) on 16 vCPUs.", "Together these used 2.7 vCPU-hours."]}}